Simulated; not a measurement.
{"formula": "BaSr2Sb2", "space_group": "P-3m1", "property": "orbital make-up of the electronic states", "method": {"name": "r²SCAN+rVV10, with Löwdin's projections of the states", "program": "our DFT code", "known_error": "In our tests on 61 crystals, our DFT code and VASP agreed within 0.05 eV on a centre and 1 point on a share nine times in ten, but another choice of orbitals often changes a share by 10 to 60% of itself, and typically moves a centre by 0.1 eV, or by 0.3 for an early metal's d and 0.7 for a metal's p."}, "notes": ["Our DFT code projects the states on free atoms' orbitals, made orthogonal by Löwdin's method, and our own script averages over energy, so counts and shares are approximate.", "A shell's centre is the mean energy of the middle 80% of its filled states, over all its element's atoms, and its marks are the means around their 10% and 90% points. Its count includes its share of the bonds, so a formally empty shell has one too.", "Energies are from the valence-band top, and states are counted down to −17 eV. A shell may have gaps between its marks, so its centre is a mean and needn't be a level. Weight in a distant band can pull a mark far out, and the centre too.", "The shares of the highest filled and the lowest empty state are means over any states that are degenerate with them. Those within 0.3 eV can differ, since a flatter band nearby can outweigh that state.", "The rest of the states lies in shells that aren't named, such as most elements' outer s, or in no orbital, as between the atoms. Most metals' empty p shells aren't projected on, so their neighbours' counts and shares take in part of that weight.", "The empty d shells of Ba and Sr are projected on for the shares, and not for the counts.", "The d shells of Ba and Sr are wide enough to take in part of the neighbours' states, so their weight in the filled states can be too high.", "These states are calculated without spin–orbit coupling, which would split Ba 5p and Sb 5p.", "The remaining notes are on the crystal's structure and ground state.", "The gap in r²SCAN+rVV10 is typically 20 to 30% too narrow, by our tests."], "structure": {"cell": {"a": 5.442, "c": 8.193}, "sites": [["Ba", "1a", 0, 0, 0], ["Sr", "2d", "1/3", "2/3", 0.3484], ["Sb", "2d", "1/3", "2/3", 0.765]], "relaxed_in": "r²SCAN+rVV10", "starting_structure": "a calculated one, made by putting other elements into a structure from the Materials Project or the Crystallography Open Database and relaxing it with the learned potential PET-OMat"}, "values": {"filled_shells": {"Ba 5p": {"electrons_per_atom": 6.0, "centre_eV": -13.29, "lower_mark_eV": -13.4, "upper_mark_eV": -13.2}, "Sb 5s": {"electrons_per_atom": 1.8, "centre_eV": -7.71, "lower_mark_eV": -7.9, "upper_mark_eV": -7.6}, "Sb 5p": {"electrons_per_atom": 5.0, "centre_eV": -0.84, "lower_mark_eV": -1.7, "upper_mark_eV": -0.3}}, "shares_within_0.3_eV_of_the_valence_band_top_percent": {"Sb 5p": 74, "Sr 4d": 17, "Ba 5d": 3, "Sb 5s": 1, "the rest": 4}, "shares_within_0.3_eV_of_the_conduction_band_bottom_percent": {"Sr 4d": 50, "Ba 5d": 39, "Sb 5p": 3, "Sb 5s": 1, "the rest": 7}, "shares_of_the_highest_filled_state_percent": {"Sb 5p": 76, "Sr 4d": 19, "Sb 5s": 4, "the rest": 2}, "shares_of_the_lowest_empty_state_percent": {"Ba 5d": 52, "Sr 4d": 37, "Sb 5s": 1, "Sb 5p": 1, "the rest": 9}}, "ground_state": {"method": "r²SCAN+rVV10", "program": "our DFT code", "energy_above_hull_meV_per_atom": 7, "magnetic_order": "none"}, "notes_on_the_results": {"notes": ["The highest energy at which Ba 5p holds most of the states is −13.23 eV, and the next band begins 5.05 eV above that."]}, "run_times": {"this_property": ["Our DFT code, r²SCAN+rVV10 single point with density of states, 2 runs (5 atoms, 108 k-points, 1,008-point k-mesh for the density of states): 8 to 9 s each on 16 vCPUs (AMD EPYC).", "Of these, the runs added for the analysis of the shells (methods run: r²SCAN+rVV10) used 2.1 vCPU-minutes.", "Of these, the runs added for the analysis of the band edges (methods run: r²SCAN+rVV10) used 2.4 vCPU-minutes.", "A calculation may also rest on runs that weren't added for it."]}}